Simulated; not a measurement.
{"material": "amorphous SiO₂/largely crystalline HfO₂ with an oxide layer of 50% Hg and 50% Zr", "family": "dipole layers between amorphous silica and largely crystalline hafnia", "design": {"dopant": "Zr", "codopant": "Hg", "share": 50}, "added_cations_1e14_per_cm2": {"Hg": 3.63, "Zr": 3.63}, "method": "Learned potentials made this structure. NEP89 quenched the two films, and PET-MAD relaxed them, and then, with every mass set to 25 u, melted the middle of the stack at 5000 K, held it at 3200 K for 4.5 ps, cooled it to 1400 K in 9 ps and then to 100 K, and relaxed it. r²SCAN at 500 eV (PAW, Γ point, dipole correction) then relaxed it for up to 12 steps, towards 0.12 eV/Å. Atoms tagged 0 stayed where the potentials put them, and those tagged 2 moved as one body. The undoped stacks' and crystalline oxides' values were calculated beforehand in the DFT code, with the same PAW files. A threshold shift is the vacuum step of a blank, which is the same stack with a layer of HfO₂, less this stack's.", "check_against_measurements": "This method missed its check: for six elements, differences between mean shifts were 0.32 V off, where 0.25 was allowed and predicting no change gives 0.44. That supports a large change's direction, and not its size. The other quantities are unchecked. No measured shift was compared for Hg. No measured shift was compared for Zr.", "limits": "There is no silicon channel, gate metal or fixed charge, and the layer was put at the interface by hand. The potentials have no explicit long-range electrostatics. PET-MAD's energies favour large dipoles more than r²SCAN's do, so it probably exaggerates differences between layers. The slab's free faces can set its gap. The melt's height is fixed by an assumed volume for each oxide, which the added thickness mostly repeats.", "note": "This is one small glass. Its step scatters from glass to glass by 0.6 to 1.2 V, depending on the layer, so only the mean of many is a prediction. A state's shares are as the DFT code divides it among the atoms, and another division would give other shares.", "zero_of_the_shifts": "The blank only adds HfO₂ to HfO₂, which should shift nothing, yet its vacuum step lies 0.26 ± 0.05 V from that of the stack with no layer, for an unknown cause. So the zero of these shifts is unsure by about that much, and those from the blank were mostly more negative than the measured ones.", "left_out_of_the_mean_because": "the gap was under 0.2 eV", "r2SCAN": {"vacuum_step_hafnia_less_silica_eV": -1.531, "slab_gap_eV": 0.004, "highest_filled_state_shares": {"O": 0.94, "Si": 0.01, "Hf": 0.02, "Zr": 0.0, "Hg": 0.02}, "lowest_empty_state_shares": {"O": 0.95, "Si": 0.01, "Hf": 0.03, "Zr": 0.0, "Hg": 0.01}, "threshold_shift_V": 0.504, "largest_force_left_eV_per_angstrom": 0.624, "dopants": {"Hg": {"effective_coordination_number": 1.54, "oxygen_bond_angstrom": 2.022, "share_of_its_oxygens_on_Si": 0.67, "share_of_its_oxygens_on_Hf": 0.33}, "Zr": {"effective_coordination_number": 4.91, "oxygen_bond_angstrom": 2.06, "share_of_its_oxygens_on_Si": 0.26, "share_of_its_oxygens_on_Hf": 0.74}}, "Si_O_Si_bridges": 41, "oxygens_on_one_Si": 14, "O_O_bonds": 0}, "structure_from_the_learned_potentials": {"cell_angstrom": [10.5, 10.5, 29.0], "elements": "O Si O Si O O O O O O Si O Si O O O O Si O Si O O O Si O O Si O O O O Si Si Si O O Si O Si O O O O O O O Si Si Si O Si O Si Si O Si O O O O Si O Si Si O O O O O O Si O O Hf O O O O O O O Hf O O Hf O O Hf Hf Hf Hf O O O O O Hf O O O O O Hf O Hf Hf Hf O Hf O Hf Hf O O O Hf O Hf Hf O O O O Hf O O O O O O Hf O O Hf O O Hf O O Hf Hf O O O O Zr Hg O O Zr O Hg O O Zr Zr O O O O Hg Hg O O", "tags": "10001100010110110101101110011001111100011100111000100111100001000000010011211212221112221112221121211221212112211211211221221222211222112112221111111111111111111111", "positions_angstrom": [[1.116, 3.62, 9.988], [8.499, 0.38, 6.341], [6.005, 5.307, 7.933], [9.253, 5.872, 6.876], [7.934, 4.544, 12.301], [6.92, 3.813, 9.906], [2.183, 1.842, 8.122], [8.112, 10.235, 7.784], [0.698, 2.908, 6.202], [9.392, 8.333, 10.39], [9.8, 2.844, 7.049], [7.305, 9.598, 11.924], [1.004, 2.15, 9.263], [5.594, 0.103, 7.315], [3.713, 7.879, 14.603], [1.105, 1.079, 10.455], [1.512, 9.627, 7.79], [6.24, 9.853, 10.78], [10.091, 1.973, 8.385], [9.335, 6.882, 9.74], [4.27, 4.018, 9.454], [7.318, 10.379, 5.329], [6.493, 0.778, 9.87], [4.06, 5.838, 11.955], [9.438, 4.626, 14.348], [7.854, 5.862, 6.044], [1.434, 7.113, 6.027], [0.078, 5.041, 12.152], [2.803, 8.496, 9.733], [1.994, 0.681, 5.761], [9.397, 4.352, 7.415], [4.606, 9.265, 14.859], [1.441, 6.226, 16.188], [4.168, 6.326, 14.944], [3.369, 10.233, 14.33], [4.632, 9.849, 11.219], [5.011, 2.874, 6.126], [5.503, 6.865, 5.826], [4.252, 7.87, 5.834], [6.37, 8.988, 9.368], [2.176, 9.067, 12.192], [3.044, 5.891, 16.004], [9.069, 6.907, 8.14], [4.816, 9.271, 5.118], [0.286, 6.111, 9.907], [4.164, 7.406, 11.685], [7.086, 5.005, 11.021], [2.5, 8.381, 8.182], [2.096, 2.129, 6.517], [8.59, 2.023, 6.319], [3.416, 8.74, 11.223], [5.71, 4.23, 5.545], [5.738, 3.947, 8.81], [1.038, 5.026, 10.856], [8.011, 6.159, 10.357], [9.178, 5.396, 12.977], [2.609, 5.331, 11.312], [1.685, 7.072, 7.646], [0.053, 6.23, 5.908], [9.991, 10.393, 6.035], [1.025, 9.971, 6.26], [0.093, 1.939, 15.285], [6.66, 10.376, 8.497], [6.28, 5.552, 6.332], [3.852, 8.416, 7.301], [5.303, 1.534, 5.244], [3.381, 3.003, 6.092], [5.571, 2.79, 7.671], [1.128, 8.597, 5.432], [6.008, 9.112, 14.116], [5.718, 0.02, 5.692], [2.946, 6.941, 5.341], [0.983, 2.515, 19.697], [9.787, 3.658, 15.97], [6.414, 9.248, 22.062], [10.188, 9.482, 13.934], [3.011, 2.843, 18.202], [6.411, 4.001, 22.064], [8.202, 0.203, 14.849], [8.164, 3.675, 23.874], [8.164, 8.927, 23.875], [4.662, 5.116, 22.357], [6.346, 2.864, 18.245], [1.102, 0.049, 20.137], [9.781, 1.22, 19.557], [9.912, 9.249, 22.059], [1.17, 1.233, 23.822], [8.162, 10.364, 22.349], [8.064, 8.819, 13.713], [2.845, 1.41, 19.714], [9.963, 6.559, 19.666], [9.916, 1.275, 21.868], [4.664, 1.233, 23.821], [2.91, 4.002, 22.064], [8.24, 4.875, 16.679], [8.738, 6.959, 13.11], [4.664, 10.363, 22.35], [4.629, 0.093, 20.208], [1.161, 3.673, 23.882], [8.148, 8.078, 15.619], [9.977, 4.834, 18.671], [6.413, 6.526, 21.872], [2.912, 7.779, 23.454], [8.081, 5.378, 20.295], [2.912, 2.526, 23.449], [4.656, 9.317, 18.47], [9.913, 2.529, 23.45], [1.078, 6.927, 14.765], [1.399, 4.141, 18.592], [1.158, 8.926, 23.876], [1.163, 5.114, 22.356], [1.328, 9.199, 18.219], [6.328, 5.357, 18.314], [2.915, 1.279, 21.862], [1.047, 7.884, 19.819], [2.955, 6.826, 19.771], [4.658, 3.673, 23.878], [6.431, 6.792, 19.717], [6.453, 1.453, 19.794], [9.916, 3.998, 22.063], [8.156, 1.236, 23.819], [1.311, 5.355, 20.262], [1.169, 6.486, 23.826], [1.162, 10.365, 22.349], [8.221, 2.574, 20.013], [2.917, 6.529, 21.87], [2.911, 9.254, 22.067], [9.912, 6.525, 21.872], [8.165, 6.485, 23.827], [3.057, 8.072, 18.167], [8.042, 4.043, 18.6], [6.411, 1.276, 21.863], [4.664, 8.923, 23.875], [6.414, 7.777, 23.454], [5.653, 6.267, 15.532], [6.222, 0.19, 18.279], [9.913, 7.781, 23.451], [2.877, 0.051, 18.258], [8.174, 0.096, 20.242], [6.411, 2.528, 23.447], [8.165, 5.115, 22.354], [4.663, 6.482, 23.831], [9.298, 2.52, 17.676], [4.734, 5.393, 20.275], [3.999, 5.502, 13.542], [10.053, 0.176, 15.784], [3.485, 1.215, 12.903], [4.717, 7.92, 20.079], [10.103, 10.42, 17.897], [4.675, 3.999, 18.731], [6.09, 7.895, 17.984], [3.879, 2.764, 10.984], [0.777, 7.056, 17.419], [1.262, 9.528, 16.067], [1.565, 8.762, 14.183], [7.248, 6.745, 16.695], [3.044, 5.331, 18.443], [0.955, 4.637, 16.494], [8.372, 7.284, 18.736], [4.801, 9.603, 16.4], [7.053, 0.147, 16.48], [0.051, 9.898, 10.386], [4.645, 2.598, 20.146], [5.536, 5.333, 11.454]]}, "structure_after_r2SCAN": {"cell_angstrom": [10.5, 10.5, 29.0], "elements": "O Si O Si O O O O O O Si O Si O O O O Si O Si O O O Si O O Si O O O O Si Si Si O O Si O Si O O O O O O O Si Si Si O Si O Si Si O Si O O O O Si O Si Si O O O O O O Si O O Hf O O O O O O O Hf O O Hf O O Hf Hf Hf Hf O O O O O Hf O O O O O Hf O Hf Hf Hf O Hf O Hf Hf O O O Hf O Hf Hf O O O O Hf O O O O O O Hf O O Hf O O Hf O O Hf Hf O O O O Zr Hg O O Zr O Hg O O Zr Zr O O O O Hg Hg O O", "tags": "10001100010110110101101110011001111100011100111000100111100001000000010011211212221112221112221121211221212112211211211221221222211222112112221111111111111111111111", "positions_angstrom": [[1.121, 3.582, 9.944], [8.499, 0.38, 6.341], [6.005, 5.307, 7.933], [9.253, 5.872, 6.876], [7.971, 4.427, 12.273], [6.928, 3.775, 9.889], [2.183, 1.842, 8.122], [8.112, 10.235, 7.784], [0.698, 2.908, 6.202], [9.366, 8.298, 10.43], [9.8, 2.844, 7.049], [7.236, 9.39, 11.984], [1.0, 2.113, 9.245], [5.594, 0.103, 7.315], [3.709, 7.66, 14.626], [1.098, 1.035, 10.431], [1.512, 9.627, 7.79], [6.251, 9.748, 10.768], [10.091, 1.973, 8.385], [9.292, 6.855, 9.744], [4.28, 3.985, 9.491], [7.318, 10.379, 5.329], [6.522, 0.709, 9.927], [4.028, 5.743, 11.867], [9.442, 4.551, 14.384], [7.854, 5.862, 6.044], [1.434, 7.113, 6.027], [0.12, 4.868, 12.143], [2.788, 8.449, 9.741], [1.994, 0.681, 5.761], [9.397, 4.352, 7.415], [4.607, 9.031, 14.924], [1.417, 6.041, 16.105], [4.034, 6.058, 14.847], [3.475, 10.058, 14.347], [4.645, 9.755, 11.211], [5.011, 2.874, 6.126], [5.503, 6.865, 5.826], [4.252, 7.87, 5.834], [6.39, 8.944, 9.33], [2.196, 8.987, 12.212], [2.998, 5.617, 15.978], [9.069, 6.907, 8.14], [4.816, 9.271, 5.118], [0.226, 6.073, 9.937], [4.166, 7.322, 11.684], [7.098, 4.94, 11.023], [2.5, 8.381, 8.182], [2.096, 2.129, 6.517], [8.59, 2.023, 6.319], [3.423, 8.661, 11.218], [5.71, 4.23, 5.545], [5.738, 3.947, 8.81], [1.03, 4.966, 10.805], [7.968, 6.136, 10.365], [9.237, 5.233, 12.956], [2.594, 5.322, 11.176], [1.685, 7.072, 7.646], [0.053, 6.23, 5.908], [9.991, 10.393, 6.035], [1.025, 9.971, 6.26], [-0.124, 1.755, 15.3], [6.66, 10.376, 8.497], [6.28, 5.552, 6.332], [3.852, 8.416, 7.301], [5.303, 1.534, 5.244], [3.381, 3.003, 6.092], [5.571, 2.79, 7.671], [1.128, 8.597, 5.432], [6.033, 8.86, 14.224], [5.718, 0.02, 5.692], [2.946, 6.941, 5.341], [0.978, 2.262, 19.996], [9.74, 3.525, 15.985], [6.379, 8.915, 22.238], [10.174, 9.248, 13.996], [2.889, 2.553, 18.399], [6.376, 3.668, 22.239], [8.205, -0.208, 15.06], [8.129, 3.342, 24.05], [8.129, 8.593, 24.051], [4.627, 4.782, 22.533], [6.354, 2.618, 18.447], [1.088, -0.217, 20.345], [9.906, 0.918, 19.739], [9.878, 8.916, 22.235], [1.135, 0.9, 23.998], [8.127, 10.031, 22.525], [8.078, 8.555, 13.754], [2.82, 1.095, 19.88], [9.889, 6.449, 20.018], [9.881, 0.942, 22.044], [4.629, 0.9, 23.997], [2.875, 3.669, 22.24], [8.06, 4.412, 16.719], [8.823, 6.806, 13.049], [4.629, 10.03, 22.526], [4.616, -0.235, 20.36], [1.126, 3.34, 24.058], [7.993, 7.554, 15.56], [9.87, 5.019, 18.678], [6.378, 6.192, 22.048], [2.877, 7.446, 23.63], [8.035, 5.006, 20.44], [2.877, 2.193, 23.625], [4.65, 8.982, 18.612], [9.878, 2.196, 23.626], [1.123, 6.704, 14.632], [1.152, 3.835, 18.734], [1.123, 8.593, 24.052], [1.128, 4.78, 22.532], [1.371, 8.816, 18.116], [6.352, 5.12, 18.448], [2.88, 0.946, 22.038], [1.022, 7.604, 19.803], [2.917, 6.461, 19.906], [4.624, 3.34, 24.054], [6.458, 6.531, 19.915], [6.416, 1.168, 19.95], [9.881, 3.665, 22.239], [8.121, 0.903, 23.995], [1.201, 5.042, 20.429], [1.134, 6.152, 24.002], [1.127, 10.032, 22.524], [8.264, 2.226, 20.084], [2.882, 6.196, 22.045], [2.876, 8.92, 22.243], [9.877, 6.192, 22.048], [8.13, 6.152, 24.003], [3.096, 7.716, 18.281], [8.104, 3.784, 18.755], [6.376, 0.942, 22.039], [4.629, 8.59, 24.051], [6.379, 7.444, 23.63], [5.523, 5.826, 15.375], [6.198, -0.114, 18.438], [9.878, 7.448, 23.627], [2.893, -0.289, 18.407], [8.175, -0.165, 20.388], [6.376, 2.195, 23.623], [8.13, 4.782, 22.53], [4.628, 6.149, 24.007], [9.79, 2.608, 17.977], [4.623, 5.045, 20.415], [3.831, 5.325, 13.423], [10.097, -0.053, 15.837], [3.606, 1.086, 12.931], [4.722, 7.589, 20.172], [10.191, 10.217, 17.963], [4.582, 3.699, 18.875], [6.156, 7.56, 17.987], [3.941, 2.645, 10.991], [0.846, 7.089, 17.183], [1.372, 9.438, 16.009], [1.586, 8.574, 14.15], [6.974, 6.252, 16.607], [2.884, 5.011, 18.546], [0.85, 4.537, 16.523], [8.244, 7.458, 19.7], [4.778, 9.297, 16.488], [7.093, -0.175, 16.688], [0.03, 9.867, 10.367], [4.604, 2.271, 20.265], [5.55, 5.261, 11.481]]}, "run_times": ["melt and quench of 2 cells with the learned potential PET-MAD, 64 runs (164 atoms): 2,432 to 6,068 s each on 4 vCPUs (AMD EPYC, Intel Xeon).", "r²SCAN relaxation, 117 runs (164 atoms): 139 to 2,108 s each on 16 vCPUs (AMD EPYC, Intel Xeon).", "HSE06 single point, 2 runs (164 atoms): 415 to 482 s each on 16 vCPUs (AMD EPYC)."]}